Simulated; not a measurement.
{"material": "amorphous Tm₀.₆Ta₀.₄O₁.₉ on GaN", "family": "amorphous insulators on GaN and silicon carbide", "design": {"channel": "GaN", "host": "Tm", "guest": "Ta", "share": 0.4, "nitrogen": 0}, "what": "one periodic stack of amorphous Tm₀.₆Ta₀.₄O₁.₉ and GaN(0001), with two interfaces", "formula": "Ga120Ta14Tm22H18N120O77", "method": "Quenched from the melt with the learned potential PET-MAD, and partly relaxed in r²SCAN (our DFT code) with the channel's inner planes held. The barriers use this stack's line-up, HSE06 edges for the channel, and dielectric-dependent PBE0 edges for the vibrating glass. The channel is two mirrored halves, whose backs are capped with hydrogen and face each other across a gap.", "check_against_measurements": {"summary": "Barriers for holes were compared with 18 photoemission values from three groups, mostly of simple oxides on GaN. A change of insulator within one group's values was 0.63 eV off, against 1.03 eV for predicting no change, but among the metal oxides alone it was hardly better than predicting no change. Barriers for electrons failed the same check (1.6 eV off, no better than no change), and oxynitrides, the interface's own dipole and the other properties are unchecked.", "properties": {"barrier for holes": {"bar": "missed, with an error in a change of 0.63 eV, where 0.5 was allowed and predicting no change gives 1.03", "least_change_taken_as_resolved": "0.65 eV"}}, "failed": {"barrier for electrons": "an error in a change of 1.63 eV, against a bar of 0.50 and 1.60 for predicting no change"}}, "known_limit": "Against 12 measured cases on GaN and SiC, ten of this method's conduction edges were within about 0.8 eV, as often high as low. MgO's was about 3 eV too low, and that of an oxide of Al and Ti 1.5 eV too high. So a change in the barrier for electrons between insulators was no better than predicting none. Where our DFT code holds a lanthanide's 4f shell in the core, it uses pslibrary's PAW files with an added f projector. That projector was set by agreement with VASP, so a repeat in VASP isn't wholly independent.", "caveats": ["The learned potential treated Tm as Lu. DFT has Tm with its 4f shell in the core, so the edges leave out any 4f levels.", "By our own rule, a cell is partly crystallised if its cations' strongest Bragg peak is over half a perfect crystal's. Glassy ones have 0.15 to 0.4 of it, and some lie between.", "The hybrid's gaps of these glasses can miss those of real films by about 2 eV either way. Silica's is 9.9 eV against a measured 8.9 (Afanas'ev and Stesmans, 2000), and MgO's barriers on GaN are 2.3 eV for holes and 0.1 for electrons, against a measured 1.2 and 2.8 (Supardan and colleagues, 2019)."], "quench_ps": 14.1, "partly_crystallised": false, "strongest_bragg_peak_of_the_cations": 0.268, "barriers_ev": {"electrons": 1.93, "holes": 0.777}, "r2scan_gap_at_one_k_point_ev": 2.369, "largest_force_left_ev_angstrom": 0.08, "structure_from_learned_potential": {"lattice_angstrom": [[9.567, 5.524, 0.0], [-9.567, 5.524, 0.0], [0.0, 0.0, 45.066]], "sites_fractional": [["Ga", 0.0031, 0.5049, 0.6242], ["Ga", 0.1671, 0.8383, 0.6222], ["Ga", 0.9995, 0.004, 0.6221], ["Ga", 0.1634, 0.3305, 0.621], ["Ga", 0.3313, 0.6609, 0.6234], ["Ga", 0.3363, 0.1672, 0.621], ["Ga", 0.497, 0.4989, 0.6216], ["Ga", 0.6687, 0.8363, 0.6229], ["Ga", 0.4983, 0.998, 0.6235], ["Ga", 0.6708, 0.3386, 0.6212], ["Ga", 0.8345, 0.6687, 0.6225], ["Ga", 0.8361, 0.1708, 0.6223], ["N", 0.1713, 0.6723, 0.609], ["N", 0.3355, 0.0009, 0.6077], ["N", 0.1681, 0.1656, 0.6082], ["N", 0.3309, 0.497, 0.6076], ["N", 0.4992, 0.8309, 0.6095], ["N", 0.5018, 0.3353, 0.6075], ["N", 0.6653, 0.6666, 0.6092], ["N", 0.8325, 0.0027, 0.6079], ["N", 0.6659, 0.1669, 0.6097], ["N", 0.8368, 0.5046, 0.6082], ["N", 0.9995, 0.8366, 0.6083], ["N", 0.0004, 0.3378, 0.6079], ["Ga", 0.1675, 0.6673, 0.5655], ["Ga", 0.3337, 0.9997, 0.5647], ["Ga", 0.1668, 0.1663, 0.5647], ["Ga", 0.3331, 0.4999, 0.5646], ["Ga", 0.4997, 0.8327, 0.5656], ["Ga", 0.5002, 0.3337, 0.5645], ["Ga", 0.6666, 0.6667, 0.5652], ["Ga", 0.8331, 0.0003, 0.5648], ["Ga", 0.6663, 0.1662, 0.5654], ["Ga", 0.8345, 0.501, 0.565], ["Ga", 0.0001, 0.8338, 0.5649], ["Ga", 0.9999, 0.3344, 0.5649], ["N", 0.0, 0.5, 0.5508], ["N", 0.1667, 0.8333, 0.5508], ["N", 0.0, 0.0, 0.5508], ["N", 0.1667, 0.3333, 0.5508], ["N", 0.3333, 0.6667, 0.5508], ["N", 0.3333, 0.1667, 0.5508], ["N", 0.5, 0.5, 0.5508], ["N", 0.6667, 0.8333, 0.5508], ["N", 0.5, 0.0, 0.5508], ["N", 0.6667, 0.3333, 0.5508], ["N", 0.8333, 0.6667, 0.5508], ["N", 0.8333, 0.1667, 0.5508], ["Ga", 0.0, 0.5, 0.5073], ["Ga", 0.1667, 0.8333, 0.5073], ["Ga", 0.0, 0.0, 0.5073], ["Ga", 0.1667, 0.3333, 0.5073], ["Ga", 0.3333, 0.6667, 0.5073], ["Ga", 0.3333, 0.1667, 0.5073], ["Ga", 0.5, 0.5, 0.5073], ["Ga", 0.6667, 0.8333, 0.5073], ["Ga", 0.5, 0.0, 0.5073], ["Ga", 0.6667, 0.3333, 0.5073], ["Ga", 0.8333, 0.6667, 0.5073], ["Ga", 0.8333, 0.1667, 0.5073], ["N", 0.1667, 0.6667, 0.4931], ["N", 0.3333, 1.0, 0.4931], ["N", 0.1667, 0.1667, 0.4931], ["N", 0.3333, 0.5, 0.4931], ["N", 0.5, 0.8333, 0.4931], ["N", 0.5, 0.3333, 0.4931], ["N", 0.6667, 0.6667, 0.4931], ["N", 0.8333, 1.0, 0.4931], ["N", 0.6667, 0.1667, 0.4931], ["N", 0.8333, 0.5, 0.4931], ["N", 0.0, 0.8333, 0.4931], ["N", 1.0, 0.3333, 0.4931], ["Ga", 0.1667, 0.6667, 0.4497], ["Ga", 0.3333, 1.0, 0.4497], ["Ga", 0.1667, 0.1667, 0.4497], ["Ga", 0.3333, 0.5, 0.4497], ["Ga", 0.5, 0.8333, 0.4497], ["Ga", 0.5, 0.3333, 0.4497], ["Ga", 0.6667, 0.6667, 0.4497], ["Ga", 0.8333, 1.0, 0.4497], ["Ga", 0.6667, 0.1667, 0.4497], ["Ga", 0.8333, 0.5, 0.4497], ["Ga", 0.0, 0.8333, 0.4497], ["Ga", 1.0, 0.3333, 0.4497], ["N", 0.0, 0.5, 0.4355], ["N", 0.1667, 0.8333, 0.4355], ["N", 0.0, 0.0, 0.4355], ["N", 0.1667, 0.3333, 0.4355], ["N", 0.3333, 0.6667, 0.4355], ["N", 0.3333, 0.1667, 0.4355], ["N", 0.5, 0.5, 0.4355], ["N", 0.6667, 0.8333, 0.4355], ["N", 0.5, 0.0, 0.4355], ["N", 0.6667, 0.3333, 0.4355], ["N", 0.8333, 0.6667, 0.4355], ["N", 0.8333, 0.1667, 0.4355], ["Ga", 0.0, 0.5, 0.3921], ["Ga", 0.1667, 0.8333, 0.3921], ["Ga", 0.0, 0.0, 0.3921], ["Ga", 0.1667, 0.3333, 0.3921], ["Ga", 0.3333, 0.6667, 0.3921], ["Ga", 0.3333, 0.1667, 0.3921], ["Ga", 0.5, 0.5, 0.3921], ["Ga", 0.6667, 0.8333, 0.3921], ["Ga", 0.5, 0.0, 0.3921], ["Ga", 0.6667, 0.3333, 0.3921], ["Ga", 0.8333, 0.6667, 0.3921], ["Ga", 0.8333, 0.1667, 0.3921], ["N", 0.1667, 0.6667, 0.3779], ["N", 0.3333, 1.0, 0.3779], ["N", 0.1667, 0.1667, 0.3779], ["N", 0.3333, 0.5, 0.3779], ["N", 0.5, 0.8333, 0.3779], ["N", 0.5, 0.3333, 0.3779], ["N", 0.6667, 0.6667, 0.3779], ["N", 0.8333, 1.0, 0.3779], ["N", 0.6667, 0.1667, 0.3779], ["N", 0.8333, 0.5, 0.3779], ["N", 0.0, 0.8333, 0.3779], ["N", 1.0, 0.3333, 0.3779], ["H", 0.3333, 1.0, 0.3552], ["H", 0.1667, 0.1667, 0.3552], ["H", 0.3333, 0.5, 0.3552], ["H", 0.5, 0.8333, 0.3552], ["H", 0.6667, 0.6667, 0.3552], ["H", 0.6667, 0.1667, 0.3552], ["H", 0.8333, 0.5, 0.3552], ["H", 0.0, 0.8333, 0.3552], ["H", 1.0, 0.3333, 0.3552], ["Ga", 0.9971, 0.5017, 0.001], ["Ga", 0.1629, 0.8361, 0.0014], ["Ga", 0.9955, 0.0021, 0.9993], ["Ga", 0.1634, 0.3339, 0.0025], ["Ga", 0.3314, 0.6676, 0.0012], ["Ga", 0.3279, 0.1668, 0.9993], ["Ga", 0.4947, 0.4995, 0.9994], ["Ga", 0.6633, 0.8349, 0.001], ["Ga", 0.497, 0.0019, 0.0005], ["Ga", 0.6656, 0.3321, 0.9987], ["Ga", 0.8317, 0.6675, 0.9997], ["Ga", 0.8346, 0.1704, 0.0019], ["N", 0.1644, 0.6689, 0.0143], ["N", 0.3299, 0.0022, 0.0144], ["N", 0.1621, 0.1643, 0.0147], ["N", 0.3317, 0.5026, 0.0152], ["N", 0.4985, 0.8356, 0.0146], ["N", 0.4976, 0.3333, 0.0129], ["N", 0.6637, 0.667, 0.0129], ["N", 0.83, 0.9999, 0.0145], ["N", 0.6648, 0.1658, 0.0144], ["N", 0.829, 0.4999, 0.0143], ["N", 0.9964, 0.8361, 0.0142], ["N", 0.9986, 0.3376, 0.0153], ["Ga", 0.1664, 0.6668, 0.0578], ["Ga", 0.3331, 0.0007, 0.0577], ["Ga", 0.1662, 0.1656, 0.0578], ["Ga", 0.3337, 0.5006, 0.0581], ["Ga", 0.5001, 0.834, 0.0579], ["Ga", 0.4999, 0.3332, 0.0569], ["Ga", 0.6664, 0.6664, 0.0572], ["Ga", 0.8334, 0.9999, 0.0579], ["Ga", 0.6663, 0.1667, 0.0577], ["Ga", 0.8324, 0.4996, 0.0575], ["Ga", 0.9994, 0.8339, 0.0576], ["Ga", 1.0, 0.3341, 0.0583], ["N", 0.0, 0.5, 0.0718], ["N", 0.1667, 0.8333, 0.0718], ["N", 0.0, 0.0, 0.0718], ["N", 0.1667, 0.3333, 0.0718], ["N", 0.3333, 0.6667, 0.0718], ["N", 0.3333, 0.1667, 0.0718], ["N", 0.5, 0.5, 0.0718], ["N", 0.6667, 0.8333, 0.0718], ["N", 0.5, 0.0, 0.0718], ["N", 0.6667, 0.3333, 0.0718], ["N", 0.8333, 0.6667, 0.0718], ["N", 0.8333, 0.1667, 0.0718], ["Ga", 0.0, 0.5, 0.1153], ["Ga", 0.1667, 0.8333, 0.1153], ["Ga", 0.0, 0.0, 0.1153], ["Ga", 0.1667, 0.3333, 0.1153], ["Ga", 0.3333, 0.6667, 0.1153], ["Ga", 0.3333, 0.1667, 0.1153], ["Ga", 0.5, 0.5, 0.1153], ["Ga", 0.6667, 0.8333, 0.1153], ["Ga", 0.5, 0.0, 0.1153], ["Ga", 0.6667, 0.3333, 0.1153], ["Ga", 0.8333, 0.6667, 0.1153], ["Ga", 0.8333, 0.1667, 0.1153], ["N", 0.1667, 0.6667, 0.1295], ["N", 0.3333, 1.0, 0.1295], ["N", 0.1667, 0.1667, 0.1295], ["N", 0.3333, 0.5, 0.1295], ["N", 0.5, 0.8333, 0.1295], ["N", 0.5, 0.3333, 0.1295], ["N", 0.6667, 0.6667, 0.1295], ["N", 0.8333, 1.0, 0.1295], ["N", 0.6667, 0.1667, 0.1295], ["N", 0.8333, 0.5, 0.1295], ["N", 0.0, 0.8333, 0.1295], ["N", 1.0, 0.3333, 0.1295], ["Ga", 0.1667, 0.6667, 0.1729], ["Ga", 0.3333, 1.0, 0.1729], ["Ga", 0.1667, 0.1667, 0.1729], ["Ga", 0.3333, 0.5, 0.1729], ["Ga", 0.5, 0.8333, 0.1729], ["Ga", 0.5, 0.3333, 0.1729], ["Ga", 0.6667, 0.6667, 0.1729], ["Ga", 0.8333, 1.0, 0.1729], ["Ga", 0.6667, 0.1667, 0.1729], ["Ga", 0.8333, 0.5, 0.1729], ["Ga", 0.0, 0.8333, 0.1729], ["Ga", 1.0, 0.3333, 0.1729], ["N", 0.0, 0.5, 0.1871], ["N", 0.1667, 0.8333, 0.1871], ["N", 0.0, 0.0, 0.1871], ["N", 0.1667, 0.3333, 0.1871], ["N", 0.3333, 0.6667, 0.1871], ["N", 0.3333, 0.1667, 0.1871], ["N", 0.5, 0.5, 0.1871], ["N", 0.6667, 0.8333, 0.1871], ["N", 0.5, 0.0, 0.1871], ["N", 0.6667, 0.3333, 0.1871], ["N", 0.8333, 0.6667, 0.1871], ["N", 0.8333, 0.1667, 0.1871], ["Ga", 0.0, 0.5, 0.2305], ["Ga", 0.1667, 0.8333, 0.2305], ["Ga", 0.0, 0.0, 0.2305], ["Ga", 0.1667, 0.3333, 0.2305], ["Ga", 0.3333, 0.6667, 0.2305], ["Ga", 0.3333, 0.1667, 0.2305], ["Ga", 0.5, 0.5, 0.2305], ["Ga", 0.6667, 0.8333, 0.2305], ["Ga", 0.5, 0.0, 0.2305], ["Ga", 0.6667, 0.3333, 0.2305], ["Ga", 0.8333, 0.6667, 0.2305], ["Ga", 0.8333, 0.1667, 0.2305], ["N", 0.1667, 0.6667, 0.2447], ["N", 0.3333, 1.0, 0.2447], ["N", 0.1667, 0.1667, 0.2447], ["N", 0.3333, 0.5, 0.2447], ["N", 0.5, 0.8333, 0.2447], ["N", 0.5, 0.3333, 0.2447], ["N", 0.6667, 0.6667, 0.2447], ["N", 0.8333, 1.0, 0.2447], ["N", 0.6667, 0.1667, 0.2447], ["N", 0.8333, 0.5, 0.2447], ["N", 0.0, 0.8333, 0.2447], ["N", 1.0, 0.3333, 0.2447], ["H", 0.3333, 1.0, 0.2674], ["H", 0.1667, 0.1667, 0.2674], ["H", 0.3333, 0.5, 0.2674], ["H", 0.5, 0.8333, 0.2674], ["H", 0.6667, 0.6667, 0.2674], ["H", 0.6667, 0.1667, 0.2674], ["H", 0.8333, 0.5, 0.2674], ["H", 0.0, 0.8333, 0.2674], ["H", 1.0, 0.3333, 0.2674], ["O", 0.99, 0.5102, 0.9595], ["Tm", 0.1507, 0.3386, 0.8762], ["Tm", 0.3949, 0.6007, 0.7679], ["O", 0.4492, 0.8197, 0.9085], ["Tm", 0.7652, 0.9634, 0.7465], ["O", 0.1662, 0.7692, 0.8472], ["Ta", 0.8091, 0.0059, 0.9374], ["O", 0.8366, 0.8348, 0.772], ["O", 0.2497, 0.0987, 0.7792], ["O", 0.5666, 0.8075, 0.772], ["O", 0.7261, 0.0901, 0.9144], ["O", 0.3256, 0.7711, 0.7599], ["O", 0.6649, 0.851, 0.9577], ["Ta", 0.5155, 0.3341, 0.6847], ["Tm", 0.1358, 0.003, 0.9275], ["O", 0.1038, 0.2854, 0.8286], ["O", 0.1671, 0.8808, 0.6628], ["O", 0.349, 0.6985, 0.9604], ["Ta", 0.3294, 0.8343, 0.936], ["O", 0.8643, 0.1748, 0.9612], ["O", 0.4878, 0.7785, 0.85], ["Tm", 0.842, 0.3256, 0.9291], ["O", 0.5016, 0.1717, 0.7072], ["Ta", 0.3774, 0.5885, 0.8375], ["O", 0.5134, 0.135, 0.7681], ["O", 0.8873, 0.524, 0.7263], ["O", 0.8605, 0.1921, 0.663], ["O", 0.8585, 0.6736, 0.9593], ["O", 0.9642, 0.5821, 0.8159], ["Tm", 0.5052, 0.1834, 0.9287], ["O", 0.0183, 0.5371, 0.6631], ["O", 0.7486, 0.5523, 0.785], ["Tm", 0.0158, 0.5534, 0.8649], ["O", 0.5066, 0.0734, 0.8563], ["O", 0.7855, 0.06, 0.8395], ["O", 0.9526, 0.797, 0.7152], ["O", 0.3342, 0.3691, 0.777], ["Tm", 0.4328, 0.1268, 0.8169], ["O", 0.7042, 0.7768, 0.7166], ["Ta", 0.9902, 0.6566, 0.9355], ["O", 0.453, 0.3291, 0.9108], ["O", 0.0672, 0.8124, 0.7806], ["Ta", 0.2999, 0.4563, 0.6904], ["O", 0.8522, 0.3399, 0.8373], ["O", 0.3926, 0.447, 0.8572], ["O", 0.8401, 0.9282, 0.9029], ["O", 0.8243, 0.8354, 0.8428], ["O", 0.6421, 0.6424, 0.896], ["O", 0.3687, 0.167, 0.6619], ["Tm", 0.7446, 0.3074, 0.7311], ["O", 0.4699, 0.9662, 0.6644], ["Tm", 0.046, 0.6711, 0.6956], ["Tm", 0.7248, 0.168, 0.8692], ["Tm", 0.4954, 0.6642, 0.9278], ["O", 0.3221, 0.9813, 0.9106], ["Tm", 0.5818, 0.4232, 0.8728], ["O", 0.6646, 0.2944, 0.8959], ["O", 0.3111, 0.4818, 0.9119], ["O", 0.1562, 0.8342, 0.959], ["O", 0.4661, 0.4629, 0.6631], ["O", 0.3146, 0.1663, 0.9574], ["O", 0.9457, 0.0303, 0.7156], ["O", 0.9861, 0.8028, 0.9046], ["Ta", 0.8477, 0.8511, 0.686], ["O", 0.853, 0.1978, 0.7214], ["O", 0.5738, 0.9624, 0.7277], ["O", 0.8923, 0.5275, 0.9067], ["Tm", 0.4881, 0.8039, 0.6927], ["Ta", 0.4926, 0.9407, 0.7673], ["Tm", 0.7746, 0.6302, 0.7398], ["Ta", 0.3252, 0.9859, 0.6887], ["Tm", 0.3943, 0.221, 0.7456], ["O", 0.3407, 0.622, 0.664], ["O", 0.2613, 0.5779, 0.8038], ["Ta", 0.7832, 0.4226, 0.8079], ["O", 0.1651, 0.1934, 0.909], ["O", 0.9733, 0.999, 0.9575], ["Ta", 0.2023, 0.2257, 0.8019], ["O", 0.8475, 0.7066, 0.6635], ["O", 0.1533, 0.3128, 0.6621], ["O", 0.6047, 0.3386, 0.8276], ["O", 0.2402, 0.0318, 0.721], ["O", 0.2823, 0.1777, 0.8331], ["O", 0.209, 0.5486, 0.8614], ["O", 0.1771, 0.3273, 0.9629], ["Tm", 0.3621, 0.8686, 0.8678], ["O", 0.9757, 0.0197, 0.6632], ["O", 0.4633, 0.9947, 0.9599], ["Tm", 0.189, 0.7345, 0.8002], ["Tm", 0.8923, 0.7405, 0.8081], ["O", 0.1657, 0.7004, 0.9131], ["Ta", 0.8212, 0.7597, 0.8806], ["Tm", 0.0611, 0.9609, 0.7524], ["O", 0.3993, 0.9199, 0.8069], ["Tm", 0.8958, 0.2021, 0.8064], ["O", 0.8069, 0.601, 0.8587], ["O", 0.4706, 0.4992, 0.9586], ["O", 0.7023, 0.0431, 0.7846], ["O", 0.5231, 0.6258, 0.8096], ["O", 0.3979, 0.6008, 0.7188], ["O", 0.6809, 0.843, 0.6645], ["Ta", 0.3082, 0.3391, 0.935], ["O", 0.0206, 0.1214, 0.7811], ["O", 0.6083, 0.4208, 0.7229], ["O", 0.1245, 0.3719, 0.7117], ["O", 0.3475, 0.3267, 0.7086], ["Ta", 0.9808, 0.1993, 0.6923], ["O", 0.2825, 0.8107, 0.704], ["O", 0.6716, 0.3062, 0.9589], ["Tm", 0.6627, 0.8633, 0.8175], ["O", 0.9635, 0.3327, 0.8902], ["O", 0.6692, 0.3698, 0.662], ["O", 0.8091, 0.3244, 0.7777]]}, "structure_after_r2scan": {"lattice_angstrom": [[9.567, 5.524, 0.0], [-9.567, 5.524, 0.0], [0.0, 0.0, 45.066]], "sites_fractional": [["Ga", 0.0033, 0.5034, 0.6241], ["Ga", 0.1671, 0.8372, 0.6223], ["Ga", 0.9997, 0.0023, 0.6221], ["Ga", 0.1638, 0.3296, 0.621], ["Ga", 0.3317, 0.6597, 0.6236], ["Ga", 0.3368, 0.1661, 0.6212], ["Ga", 0.497, 0.4973, 0.6217], ["Ga", 0.6695, 0.835, 0.6231], ["Ga", 0.4985, 0.9964, 0.6236], ["Ga", 0.671, 0.3379, 0.6212], ["Ga", 0.8348, 0.6673, 0.6225], ["Ga", 0.8366, 0.1697, 0.6225], ["N", 0.1717, 0.6714, 0.6091], ["N", 0.3358, 0.9997, 0.6077], ["N", 0.1686, 0.1644, 0.6081], ["N", 0.3312, 0.4958, 0.6075], ["N", 0.5, 0.8297, 0.6095], ["N", 0.5018, 0.3341, 0.6073], ["N", 0.6656, 0.6653, 0.6092], ["N", 0.8329, 0.0018, 0.6078], ["N", 0.6663, 0.166, 0.6098], ["N", 0.8372, 0.5036, 0.6081], ["N", 0.9997, 0.8354, 0.6082], ["N", 0.0007, 0.3363, 0.6079], ["Ga", 0.1676, 0.6673, 0.5657], ["Ga", 0.3337, 0.9996, 0.5649], ["Ga", 0.1669, 0.1662, 0.5648], ["Ga", 0.3331, 0.4998, 0.5647], ["Ga", 0.4997, 0.8326, 0.5657], ["Ga", 0.5002, 0.3336, 0.5646], ["Ga", 0.6667, 0.6666, 0.5654], ["Ga", 0.8331, 0.0003, 0.5649], ["Ga", 0.6663, 0.1661, 0.5656], ["Ga", 0.8346, 0.501, 0.5651], ["Ga", 0.0001, 0.8337, 0.565], ["Ga", 0.9999, 0.3343, 0.565], ["N", 0.0, 0.5, 0.5508], ["N", 0.1667, 0.8333, 0.5508], ["N", 0.0, 0.0, 0.5508], ["N", 0.1667, 0.3333, 0.5508], ["N", 0.3333, 0.6667, 0.5508], ["N", 0.3333, 0.1667, 0.5508], ["N", 0.5, 0.5, 0.5508], ["N", 0.6667, 0.8333, 0.5508], ["N", 0.5, 0.0, 0.5508], ["N", 0.6667, 0.3333, 0.5508], ["N", 0.8333, 0.6667, 0.5508], ["N", 0.8333, 0.1667, 0.5508], ["Ga", 0.0, 0.5, 0.5073], ["Ga", 0.1667, 0.8333, 0.5073], ["Ga", 0.0, 0.0, 0.5073], ["Ga", 0.1667, 0.3333, 0.5073], ["Ga", 0.3333, 0.6667, 0.5073], ["Ga", 0.3333, 0.1667, 0.5073], ["Ga", 0.5, 0.5, 0.5073], ["Ga", 0.6667, 0.8333, 0.5073], ["Ga", 0.5, 0.0, 0.5073], ["Ga", 0.6667, 0.3333, 0.5073], ["Ga", 0.8333, 0.6667, 0.5073], ["Ga", 0.8333, 0.1667, 0.5073], ["N", 0.1667, 0.6667, 0.4931], ["N", 0.3333, 1.0, 0.4931], ["N", 0.1667, 0.1667, 0.4931], ["N", 0.3333, 0.5, 0.4931], ["N", 0.5, 0.8333, 0.4931], ["N", 0.5, 0.3333, 0.4931], ["N", 0.6667, 0.6667, 0.4931], ["N", 0.8333, 1.0, 0.4931], ["N", 0.6667, 0.1667, 0.4931], ["N", 0.8333, 0.5, 0.4931], ["N", 0.0, 0.8333, 0.4931], ["N", 1.0, 0.3333, 0.4931], ["Ga", 0.1667, 0.6667, 0.4497], ["Ga", 0.3333, 1.0, 0.4497], ["Ga", 0.1667, 0.1667, 0.4497], ["Ga", 0.3333, 0.5, 0.4497], ["Ga", 0.5, 0.8333, 0.4497], ["Ga", 0.5, 0.3333, 0.4497], ["Ga", 0.6667, 0.6667, 0.4497], ["Ga", 0.8333, 1.0, 0.4497], ["Ga", 0.6667, 0.1667, 0.4497], ["Ga", 0.8333, 0.5, 0.4497], ["Ga", 0.0, 0.8333, 0.4497], ["Ga", 1.0, 0.3333, 0.4497], ["N", 0.0, 0.5, 0.4355], ["N", 0.1667, 0.8333, 0.4355], ["N", 0.0, 0.0, 0.4355], ["N", 0.1667, 0.3333, 0.4355], ["N", 0.3333, 0.6667, 0.4355], ["N", 0.3333, 0.1667, 0.4355], ["N", 0.5, 0.5, 0.4355], ["N", 0.6667, 0.8333, 0.4355], ["N", 0.5, 0.0, 0.4355], ["N", 0.6667, 0.3333, 0.4355], ["N", 0.8333, 0.6667, 0.4355], ["N", 0.8333, 0.1667, 0.4355], ["Ga", 0.0, 0.5, 0.3921], ["Ga", 0.1667, 0.8333, 0.3921], ["Ga", 0.0, 0.0, 0.3921], ["Ga", 0.1667, 0.3333, 0.3921], ["Ga", 0.3333, 0.6667, 0.3921], ["Ga", 0.3333, 0.1667, 0.3921], ["Ga", 0.5, 0.5, 0.3921], ["Ga", 0.6667, 0.8333, 0.3921], ["Ga", 0.5, 0.0, 0.3921], ["Ga", 0.6667, 0.3333, 0.3921], ["Ga", 0.8333, 0.6667, 0.3921], ["Ga", 0.8333, 0.1667, 0.3921], ["N", 0.1667, 0.6667, 0.3779], ["N", 0.3333, 1.0, 0.3779], ["N", 0.1667, 0.1667, 0.3779], ["N", 0.3333, 0.5, 0.3779], ["N", 0.5, 0.8333, 0.3779], ["N", 0.5, 0.3333, 0.3779], ["N", 0.6667, 0.6667, 0.3779], ["N", 0.8333, 1.0, 0.3779], ["N", 0.6667, 0.1667, 0.3779], ["N", 0.8333, 0.5, 0.3779], ["N", 0.0, 0.8333, 0.3779], ["N", 1.0, 0.3333, 0.3779], ["H", 0.3333, 1.0, 0.3552], ["H", 0.1667, 0.1667, 0.3552], ["H", 0.3333, 0.5, 0.3552], ["H", 0.5, 0.8333, 0.3552], ["H", 0.6667, 0.6667, 0.3552], ["H", 0.6667, 0.1667, 0.3552], ["H", 0.8333, 0.5, 0.3552], ["H", 0.0, 0.8333, 0.3552], ["H", 1.0, 0.3333, 0.3552], ["Ga", 0.9985, 0.5004, 0.0009], ["Ga", 0.1647, 0.835, 0.0009], ["Ga", 0.9982, 0.0013, 0.9995], ["Ga", 0.1652, 0.3332, 0.0021], ["Ga", 0.3331, 0.6667, 0.0008], ["Ga", 0.3295, 0.1657, 0.999], ["Ga", 0.4964, 0.4985, 0.9993], ["Ga", 0.6649, 0.8339, 0.0007], ["Ga", 0.4984, 0.0005, 0.0002], ["Ga", 0.6677, 0.3306, 0.9983], ["Ga", 0.8335, 0.6663, 0.9995], ["Ga", 0.8361, 0.1689, 0.0017], ["N", 0.1662, 0.6682, 0.0142], ["N", 0.3315, 0.0012, 0.0143], ["N", 0.1643, 0.164, 0.0147], ["N", 0.3335, 0.502, 0.0151], ["N", 0.5003, 0.8347, 0.0145], ["N", 0.4995, 0.3322, 0.0128], ["N", 0.6655, 0.6664, 0.0129], ["N", 0.8318, 0.9986, 0.0145], ["N", 0.6664, 0.1642, 0.0144], ["N", 0.8305, 0.4987, 0.0143], ["N", 0.9985, 0.835, 0.0141], ["N", 0.0003, 0.3364, 0.0152], ["Ga", 0.1666, 0.6668, 0.0576], ["Ga", 0.3331, 0.0006, 0.0575], ["Ga", 0.1665, 0.1657, 0.0576], ["Ga", 0.3338, 0.5005, 0.0579], ["Ga", 0.5002, 0.834, 0.0577], ["Ga", 0.5001, 0.333, 0.0567], ["Ga", 0.6665, 0.6664, 0.057], ["Ga", 0.8335, 0.9997, 0.0577], ["Ga", 0.6664, 0.1665, 0.0575], ["Ga", 0.8324, 0.4995, 0.0573], ["Ga", 0.9997, 0.8338, 0.0574], ["Ga", 0.0002, 0.3341, 0.0581], ["N", 0.0, 0.5, 0.0718], ["N", 0.1667, 0.8333, 0.0718], ["N", 0.0, 0.0, 0.0718], ["N", 0.1667, 0.3333, 0.0718], ["N", 0.3333, 0.6667, 0.0718], ["N", 0.3333, 0.1667, 0.0718], ["N", 0.5, 0.5, 0.0718], ["N", 0.6667, 0.8333, 0.0718], ["N", 0.5, 0.0, 0.0718], ["N", 0.6667, 0.3333, 0.0718], ["N", 0.8333, 0.6667, 0.0718], ["N", 0.8333, 0.1667, 0.0718], ["Ga", 0.0, 0.5, 0.1153], ["Ga", 0.1667, 0.8333, 0.1153], ["Ga", 0.0, 0.0, 0.1153], ["Ga", 0.1667, 0.3333, 0.1153], ["Ga", 0.3333, 0.6667, 0.1153], ["Ga", 0.3333, 0.1667, 0.1153], ["Ga", 0.5, 0.5, 0.1153], ["Ga", 0.6667, 0.8333, 0.1153], ["Ga", 0.5, 0.0, 0.1153], ["Ga", 0.6667, 0.3333, 0.1153], ["Ga", 0.8333, 0.6667, 0.1153], ["Ga", 0.8333, 0.1667, 0.1153], ["N", 0.1667, 0.6667, 0.1295], ["N", 0.3333, 1.0, 0.1295], ["N", 0.1667, 0.1667, 0.1295], ["N", 0.3333, 0.5, 0.1295], ["N", 0.5, 0.8333, 0.1295], ["N", 0.5, 0.3333, 0.1295], ["N", 0.6667, 0.6667, 0.1295], ["N", 0.8333, 1.0, 0.1295], ["N", 0.6667, 0.1667, 0.1295], ["N", 0.8333, 0.5, 0.1295], ["N", 0.0, 0.8333, 0.1295], ["N", 1.0, 0.3333, 0.1295], ["Ga", 0.1667, 0.6667, 0.1729], ["Ga", 0.3333, 1.0, 0.1729], ["Ga", 0.1667, 0.1667, 0.1729], ["Ga", 0.3333, 0.5, 0.1729], ["Ga", 0.5, 0.8333, 0.1729], ["Ga", 0.5, 0.3333, 0.1729], ["Ga", 0.6667, 0.6667, 0.1729], ["Ga", 0.8333, 1.0, 0.1729], ["Ga", 0.6667, 0.1667, 0.1729], ["Ga", 0.8333, 0.5, 0.1729], ["Ga", 0.0, 0.8333, 0.1729], ["Ga", 1.0, 0.3333, 0.1729], ["N", 0.0, 0.5, 0.1871], ["N", 0.1667, 0.8333, 0.1871], ["N", 0.0, 0.0, 0.1871], ["N", 0.1667, 0.3333, 0.1871], ["N", 0.3333, 0.6667, 0.1871], ["N", 0.3333, 0.1667, 0.1871], ["N", 0.5, 0.5, 0.1871], ["N", 0.6667, 0.8333, 0.1871], ["N", 0.5, 0.0, 0.1871], ["N", 0.6667, 0.3333, 0.1871], ["N", 0.8333, 0.6667, 0.1871], ["N", 0.8333, 0.1667, 0.1871], ["Ga", 0.0, 0.5, 0.2305], ["Ga", 0.1667, 0.8333, 0.2305], ["Ga", 0.0, 0.0, 0.2305], ["Ga", 0.1667, 0.3333, 0.2305], ["Ga", 0.3333, 0.6667, 0.2305], ["Ga", 0.3333, 0.1667, 0.2305], ["Ga", 0.5, 0.5, 0.2305], ["Ga", 0.6667, 0.8333, 0.2305], ["Ga", 0.5, 0.0, 0.2305], ["Ga", 0.6667, 0.3333, 0.2305], ["Ga", 0.8333, 0.6667, 0.2305], ["Ga", 0.8333, 0.1667, 0.2305], ["N", 0.1667, 0.6667, 0.2447], ["N", 0.3333, 1.0, 0.2447], ["N", 0.1667, 0.1667, 0.2447], ["N", 0.3333, 0.5, 0.2447], ["N", 0.5, 0.8333, 0.2447], ["N", 0.5, 0.3333, 0.2447], ["N", 0.6667, 0.6667, 0.2447], ["N", 0.8333, 1.0, 0.2447], ["N", 0.6667, 0.1667, 0.2447], ["N", 0.8333, 0.5, 0.2447], ["N", 0.0, 0.8333, 0.2447], ["N", 1.0, 0.3333, 0.2447], ["H", 0.3333, 1.0, 0.2674], ["H", 0.1667, 0.1667, 0.2674], ["H", 0.3333, 0.5, 0.2674], ["H", 0.5, 0.8333, 0.2674], ["H", 0.6667, 0.6667, 0.2674], ["H", 0.6667, 0.1667, 0.2674], ["H", 0.8333, 0.5, 0.2674], ["H", 0.0, 0.8333, 0.2674], ["H", 1.0, 0.3333, 0.2674], ["O", 0.9926, 0.5062, 0.9596], ["Tm", 0.159, 0.3385, 0.8757], ["Tm", 0.4022, 0.597, 0.7675], ["O", 0.4517, 0.815, 0.9081], ["Tm", 0.7694, 0.9613, 0.7463], ["O", 0.1694, 0.7674, 0.8463], ["Ta", 0.8169, 0.0037, 0.9377], ["O", 0.8396, 0.8339, 0.7741], ["O", 0.2528, 0.093, 0.7793], ["O", 0.5715, 0.805, 0.7713], ["O", 0.7382, 0.0881, 0.9136], ["O", 0.3318, 0.7675, 0.7596], ["O", 0.6693, 0.8485, 0.9575], ["Ta", 0.5162, 0.3312, 0.6848], ["Tm", 0.1389, 0.9994, 0.9268], ["O", 0.1121, 0.2875, 0.8278], ["O", 0.1672, 0.8769, 0.6628], ["O", 0.3522, 0.6951, 0.9602], ["Ta", 0.3312, 0.8296, 0.9354], ["O", 0.8683, 0.172, 0.9614], ["O", 0.4996, 0.7758, 0.8491], ["Tm", 0.8478, 0.3225, 0.9287], ["O", 0.5017, 0.1672, 0.7066], ["Ta", 0.3878, 0.5859, 0.8371], ["O", 0.5191, 0.134, 0.7678], ["O", 0.8835, 0.5158, 0.7257], ["O", 0.8612, 0.187, 0.663], ["O", 0.8608, 0.6706, 0.9594], ["O", 0.9712, 0.5753, 0.8157], ["Tm", 0.5079, 0.1779, 0.9286], ["O", 0.0183, 0.5323, 0.663], ["O", 0.7564, 0.5497, 0.7855], ["Tm", 0.0217, 0.5497, 0.8652], ["O", 0.5102, 0.0675, 0.8561], ["O", 0.7935, 0.0572, 0.8385], ["O", 0.9528, 0.7911, 0.7156], ["O", 0.3405, 0.3638, 0.7761], ["Tm", 0.4359, 0.1229, 0.817], ["O", 0.7068, 0.7734, 0.717], ["Ta", 0.9919, 0.6525, 0.9355], ["O", 0.4587, 0.3268, 0.9111], ["O", 0.0694, 0.8032, 0.7795], ["Ta", 0.3008, 0.4529, 0.6902], ["O", 0.8564, 0.3341, 0.8373], ["O", 0.4028, 0.4451, 0.8571], ["O", 0.8531, 0.9266, 0.9037], ["O", 0.8344, 0.8352, 0.8434], ["O", 0.6485, 0.6401, 0.8961], ["O", 0.3703, 0.164, 0.6618], ["Tm", 0.7411, 0.296, 0.7316], ["O", 0.4715, 0.9627, 0.6642], ["Tm", 0.0453, 0.6665, 0.6958], ["Tm", 0.7287, 0.1616, 0.8684], ["Tm", 0.5013, 0.6622, 0.9275], ["O", 0.3239, 0.9765, 0.9104], ["Tm", 0.5913, 0.4214, 0.8734], ["O", 0.6696, 0.2879, 0.8962], ["O", 0.3175, 0.4796, 0.9117], ["O", 0.1588, 0.8309, 0.9588], ["O", 0.466, 0.4594, 0.6628], ["O", 0.3176, 0.1635, 0.9572], ["O", 0.9497, 0.0255, 0.7154], ["O", 0.993, 0.7978, 0.9046], ["Ta", 0.85, 0.8465, 0.6862], ["O", 0.8562, 0.1924, 0.7215], ["O", 0.5788, 0.9629, 0.7275], ["O", 0.8923, 0.5231, 0.9069], ["Tm", 0.491, 0.801, 0.693], ["Ta", 0.4982, 0.9382, 0.7674], ["Tm", 0.7752, 0.6241, 0.7405], ["Ta", 0.3265, 0.9826, 0.6886], ["Tm", 0.3956, 0.2174, 0.7455], ["O", 0.3427, 0.62, 0.6637], ["O", 0.2694, 0.5733, 0.8034], ["Ta", 0.788, 0.4181, 0.8081], ["O", 0.1706, 0.1924, 0.9089], ["O", 0.9803, 0.9975, 0.9579], ["Ta", 0.2075, 0.2227, 0.8015], ["O", 0.8508, 0.7032, 0.6633], ["O", 0.154, 0.3098, 0.6617], ["O", 0.6097, 0.3342, 0.828], ["O", 0.241, 0.0287, 0.7207], ["O", 0.2824, 0.1707, 0.8331], ["O", 0.221, 0.5514, 0.8611], ["O", 0.1817, 0.3265, 0.9628], ["Tm", 0.3672, 0.8598, 0.8664], ["O", 0.9755, 0.0142, 0.663], ["O", 0.4658, 0.9899, 0.9597], ["Tm", 0.1941, 0.728, 0.7994], ["Tm", 0.9026, 0.7368, 0.8094], ["O", 0.1667, 0.6926, 0.9131], ["Ta", 0.8283, 0.7574, 0.8809], ["Tm", 0.0635, 0.9565, 0.753], ["O", 0.4037, 0.9158, 0.8068], ["Tm", 0.9025, 0.2021, 0.8058], ["O", 0.815, 0.5993, 0.8585], ["O", 0.4756, 0.4977, 0.9586], ["O", 0.707, 0.0411, 0.784], ["O", 0.5301, 0.621, 0.8086], ["O", 0.4009, 0.5979, 0.7183], ["O", 0.6829, 0.8385, 0.6644], ["Ta", 0.313, 0.3368, 0.935], ["O", 0.0272, 0.1206, 0.7805], ["O", 0.607, 0.4149, 0.7234], ["O", 0.1261, 0.3677, 0.7116], ["O", 0.348, 0.3225, 0.7081], ["Ta", 0.9826, 0.1946, 0.6921], ["O", 0.2852, 0.8077, 0.7036], ["O", 0.6751, 0.3013, 0.9588], ["Tm", 0.6747, 0.8597, 0.8161], ["O", 0.9737, 0.3376, 0.8896], ["O", 0.6694, 0.37, 0.6616], ["O", 0.8143, 0.3212, 0.7776]]}, "definitions": "The barrier for holes is the channel's valence edge less the insulator's, and that for electrons is the insulator's conduction edge less the channel's. By our own rule, the glass's valence edge passes over one filled level for every 20 anions, which in oxides usually puts it 0.2 to 0.7 eV under the highest, and with nitrogen can put it further. Its conduction edge passes over up to as many empty levels that are spread over fewer than ten atoms.", "run_times": ["r²SCAN and HSE06 on the channel's crystal in our DFT code (4 atoms): 11 s on 16 vCPUs (Intel Xeon).", "melt, quench and vibrations of the glass with PET-MAD, 6 runs (99 atoms): 1,842 to 2,835 s each on 4 vCPUs (AMD EPYC).", "r²SCAN relaxation of the glass in our DFT code, 6 runs (99 atoms): 150 to 745 s each on 16 vCPUs (AMD EPYC, Intel Xeon).", "levels of the glass in our DFT code, once with HSE06 and twice with dielectric-dependent PBE0, 6 runs (99 atoms): 195 to 895 s each on 16 vCPUs (AMD EPYC, Intel Xeon).", "melt and quench of the insulator on the channel with PET-MAD, 10 runs (281 atoms): 916 to 1,679 s each on 16 vCPUs (AMD EPYC, Intel Xeon).", "r²SCAN relaxation of the stack in our DFT code, 10 runs (371 atoms): 413 to 1,656 s each on 16 vCPUs (Intel Xeon)."]}